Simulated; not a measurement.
{"formula": "Y2Cu3Zn4", "space_group": "Fmmm", "property": "plasma frequency and Fermi velocity", "method": {"name": "r²SCAN", "program": "The DFT code and BoltzTraP2 26.3.1", "known_error": "In our tests on 28 metals, its plasma frequencies missed the measured ones by 13% in the median and were mostly too high, most of all in the magnets Fe and FeSn, at 1.7 and 2.6 times the measured."}, "notes": ["BoltzTraP2 interpolated the bands from 1620 irreducible k-points. The sums over the Fermi surface are at 300 K, without spin–orbit coupling. The plasma frequency is Drude's, unscreened. All electrons are taken to have one mean free path λ, which isn't calculated. Correlations that make electrons heavier are left out."], "values": {"plasma_frequency_eV": 4.29, "rms_fermi_velocity_1e5_m_per_s": 5.83, "resistivity_times_mean_free_path_1e-16_ohm_m2": 16.4, "lowest_plasma_frequency_eV": 3.63, "highest_plasma_frequency_eV": 4.74, "resistivity_times_mean_free_path_along_best_axis_1e-16_ohm_m2": 13.9, "resistivity_times_mean_free_path_along_worst_axis_1e-16_ohm_m2": 22.7}, "structure": {"cell": {"a": 5.063, "b": 8.958, "c": 13.138}, "sites": [["Y", "8i", 0, 0, 0.3684], ["Cu", "4a", 0, 0, 0], ["Cu", "8e", 0.25, 0.25, 0], ["Zn", "16m", 0, 0.1674, 0.1617]], "relaxed_in": "r²SCAN", "starting_structure": "a calculated one from the Alexandria database"}, "ground_state": {"method": "r²SCAN", "program": "dft", "energy_above_hull_meV_per_atom": 80, "magnetic_order": "none"}, "notes_on_the_results": {"notes": ["The plasma frequency is 4.74 eV along a, 4.43 along b and 3.63 along c, with a root mean square of 4.29. On their own k-mesh, these sums have 0.34 states per eV and atom at the Fermi level.", "The resistivity times λ is 13.9 × 10⁻¹⁶ Ω m² along a, 15.1 along b and 22.7 along c, with a harmonic mean of 16.4."]}, "run_times": {"this_property": ["r²SCAN single point with band energies (9 atoms, 324 k-points, bands at 97 k-points): 32 s on 4 vCPUs (AMD EPYC).", "r²SCAN single point with band energies, 7 runs (9 atoms, 324 k-points): from 11 s (bands at 320 k-points) to 21 s (bands at 810 k-points) on 16 vCPUs (AMD EPYC), summing to 1.9 min.", "BoltzTraP2, band interpolation and Boltzmann transport, 4 runs (9 atoms, 6 bands): from 6 s (97 irreducible k-points) to 21 s (1,620 irreducible k-points) on 4 vCPUs (AMD EPYC), summing to 45 s.", "Together these used 35 vCPU-minutes."]}}